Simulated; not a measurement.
{"formula": "Na2BeGeS4", "space_group": "I-4", "property": "spin–orbit splittings at the band edges", "method": {"name": "r²SCAN with spin–orbit coupling", "program": "dft", "known_error": "In our tests on 11 semiconductors with no atom heavier than tellurium, r²SCAN's split-off energies were typically 5% under the measured ones (in Carrier and Wei, arXiv:cond-mat/0403409), while its gaps are usually too narrow, and its spin splittings have had only one test against measurement (Sakano et al., arXiv:1205.3005)."}, "notes": ["The bands, and so the gap, were made self-consistent with spin–orbit coupling, with no atom moved.", "Coordinates of k are in the reciprocal axes of the conventional cell.", "The remaining notes are on the crystal's structure and ground state.", "The gap in r²SCAN is typically 20 to 30% too narrow, by our tests."], "values": {"r²SCAN_gap_without_the_coupling_eV": 3.32, "r²SCAN_gap_with_the_coupling_eV": 3.32, "valence_top_at": "Γ", "conduction_bottom_at": "zone-boundary point k = (0, 0, 1)", "valence_spin_splitting_meV": 0, "valence_spin_splitting_coefficient_α_eV_Å": "under 0.05", "conduction_spin_splitting_meV": 0, "conduction_spin_splitting_coefficient_α_eV_Å": "under 0.05"}, "structure": {"cell": {"a": 6.226, "c": 8.548}, "sites": [["Na", "2a", 0, 0, 0], ["Na", "2c", 0, 0.5, 0.25], ["Be", "2b", 0, 0, 0.5], ["Ge", "2d", 0, 0.5, 0.75], ["S", "8g", 0.1717, 0.2476, 0.6147]], "relaxed_in": "r²SCAN", "starting_structure": "a calculated one from the Alexandria database"}, "ground_state": {"method": "r²SCAN", "program": "dft", "energy_above_hull_meV_per_atom": 18, "magnetic_order": "none"}, "notes_on_the_results": {"notes": ["Without the coupling, neither edge is a threefold level that lies clear of the other bands, so no split-off energy is given.", "Spins at the valence edge: the band's two branches lie within 1 meV of each other. Near Γ they have no splitting that is linear in k, or one with a coefficient under 0.05 eV Å. The fit gives about 0.037, which is too small to be resolved here.", "Spins at the conduction edge: the band's two branches lie within 1 meV of each other. Near the zone-boundary point k = (0, 0, 1) they have no splitting that is linear in k, or one with a coefficient under 0.05 eV Å. The fit gives about 0.009, which is too small to be resolved here."]}, "run_times": {"this_property": ["r²SCAN+SOC single point with band energies (8 atoms, 4×4×4 k-mesh, with a search for the band edges over many further k-points): 6 s on 16 vCPUs (AMD EPYC)."]}}